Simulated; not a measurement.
{"formula": "VNiPd", "space_group": "C2/m", "property": "relaxed structure and formation energy", "method": {"name": "r²SCAN", "program": "dft", "known_error": "On magnetic metals in our tests, it missed measured formation enthalpies by 0.08 eV per atom and volumes by 2% on average. Its competing phases and elements may have used any of our builds. Put on one zero, their energies agreed within 0.13 meV per atom in nine of ten, but about one magnetic run in fifty ended in another state."}, "notes": ["A learned potential took the relaxation's first steps, and DFT finished it. No distortion of lower symmetry was looked for, except any that an order of spins or orbitals brings, so the crystal may be unstable against one.", "The hull is built from a list of measured and predicted phases of these elements, in the same method. Most of those were relaxed by a learned potential and then loosely by DFT, which in a few left the potential's cell as it was.", "In our tests the cohesive energies of 22 transition metals missed by 0.4 eV per atom on average, and a compound carries its elements' errors in proportion.", "The states at the Fermi level are averaged over about 0.1 eV.", "The formation energy is relative to bcc V, ferromagnetic fcc Ni and fcc Pd (ferromagnetic in r²SCAN, unlike the real metal; the moments lower that metal by about 10 meV per Pd atom).", "Our list of phases has no other structure of this formula, so none was compared.", "r²SCAN can give a metal moments that are too large, or that the real one lacks, and can choose the wrong order."], "values": {"formation_energy_eV_per_atom": -0.22, "energy_above_hull_meV_per_atom": 50, "cohesive_energy_eV_per_atom": 4.7, "band_gap_eV": 0.0, "states_at_fermi_level_per_eV_per_atom": 0.7, "unenhanced_sommerfeld_coefficient_mJ_per_K2_per_mol_of_atoms": 1.66, "density_g_per_cm3": 9.37, "volume_Å3_per_atom": 12.77, "magnetic_order": "antiferromagnetic", "kind_of_order_is_decided_in_this_method": true, "net_moment_μB_per_formula_unit": 0.0, "dimensions_of_bonding": 3, "is_polar": false, "nearest_neighbours_Å": {"V–Ni": 2.47, "Ni–Pd": 2.59}, "neighbours": {"V": "5 Ni (2 at 2.47, 2 at 2.58 and 1 at 2.68 Å), 2 V at 2.52 and 2.88 Å and 5 Pd (2 at 2.61, 1 at 2.67 and 2 at 2.70 Å) [cuboctahedron]", "Ni": "5 V (2 at 2.47, 2 at 2.58 and 1 at 2.68 Å), 3 Ni (1 at 2.52 and 2 at 2.64 Å) and 4 Pd (1 at 2.59, 2 at 2.60 and 1 at 2.82 Å) [cuboctahedron]", "Pd": "4 Ni (1 at 2.59, 2 at 2.60 and 1 at 2.82 Å), 5 V (2 at 2.61, 1 at 2.67 and 2 at 2.70 Å) and 3 Pd at 2.68 Å [cuboctahedron]"}, "lowest_mixture_of_other_formulas": [{"formula": "VNi2", "space_group": "Immm", "share_of_atoms": 0.5, "formation_energy_eV_per_atom": -0.226, "structure_is_from": "the Materials Project"}, {"formula": "VPd2", "space_group": "Immm", "share_of_atoms": 0.5, "formation_energy_eV_per_atom": -0.314, "structure_is_from": "the Materials Project"}], "energy_above_that_mixture_meV_per_atom": 50}, "structure": {"cell": {"a": 8.442, "b": 3.572, "c": 5.4, "beta": 109.79}, "sites": [["V", "4i", 0.0044, 0, 0.2689], ["Ni", "4i", 0.3414, 0, 0.4289], ["Pd", "4i", 0.3313, 0, 0.9021]], "relaxed_in": "r²SCAN", "before_relaxation": {"source": "a calculated one from the Alexandria database", "space_group": "C2/m", "cell": {"a": 8.463, "b": 3.716, "c": 5.291, "beta": 109.59}, "sites": [["V", "4i", 0.006, 0, 0.2669], ["Ni", "4i", 0.3403, 0, 0.4256], ["Pd", "4i", 0.3305, 0, 0.9039]]}}, "run_times": {"relaxation_and_ground_state": ["The learned potential PET-OMat, first guess at the structure, which DFT may not use (6 atoms): 6 s on 4 vCPUs (AMD EPYC).", "r²SCAN single point, 20 runs (6 atoms): from 13 s (480 k-points, spin-polarised, light settings) to 46 s (1,280 k-points) on 4 vCPUs (Intel Xeon), summing to 8.3 min.", "r²SCAN single point, 8 runs (spin-polarised): from 16 s (12 atoms, 240 k-points, light settings) to 59 s (12 atoms, 588 k-points) on 16 vCPUs (Intel Xeon), summing to 4.3 min.", "r²SCAN relaxation, 8 runs (spin-polarised): from 28 s (6 atoms, 525 k-points, 8 steps) to 78 s (6 atoms, 1,176 k-points, 6 steps) on 16 vCPUs (Intel Xeon), summing to 5.9 min.", "r²SCAN single point, 2 runs (6 atoms, 480 k-points, spin-polarised, light settings): 2.2 to 2.3 min each on 4 vCPUs (Intel Xeon).", "r²SCAN single point with band energies, 2 runs (12 atoms, 588 k-points, bands at 371 k-points, spin-polarised): 1.7 to 2.6 min each on 16 vCPUs (Intel Xeon).", "Together these used 4.7 vCPU-hours."]}}